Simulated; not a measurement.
{"formula": "HfGeS4", "space_group": "Cmc2_1", "property": "orbital make-up of the electronic states", "method": {"name": "r²SCAN+rVV10, with Löwdin's projections of the states", "program": "our DFT code", "known_error": "In our tests on 61 crystals, our DFT code and VASP agreed within 0.05 eV on a centre and 1 point on a share nine times in ten, but another choice of orbitals often changes a share by 10 to 60% of itself, and typically moves a centre by 0.1 eV, or by 0.3 for an early metal's d and 0.7 for a metal's p."}, "notes": ["Our DFT code projects the states on free atoms' orbitals, made orthogonal by Löwdin's method, and our own script averages over energy, so counts and shares are approximate.", "A shell's centre is the mean energy of the middle 80% of its filled states, over all its element's atoms, and its marks are the means around their 10% and 90% points. Its count includes its share of the bonds, so a formally empty shell has one too.", "Energies are from the valence-band top, and states are counted down to −17 eV. A shell may have gaps between its marks, so its centre is a mean and needn't be a level. Weight in a distant band can pull a mark far out, and the centre too.", "The shares of the highest filled and the lowest empty state are means over any states that are degenerate with them. Those within 0.3 eV can differ, since a flatter band nearby can outweigh that state.", "The rest of the states lies in shells that aren't named, such as most elements' outer s, or in no orbital, as between the atoms. Most metals' empty p shells aren't projected on, so their neighbours' counts and shares take in part of that weight.", "These states are calculated without spin–orbit coupling, which would split Hf 5d."], "caution": "The crystal's structure or ground state is in some doubt; see the notes after the results.", "values": {"filled_shells": {"Hf 5d": {"electrons_per_atom": 2.8, "centre_eV": null, "lower_mark_eV": null, "upper_mark_eV": -1.4}, "Ge 4s": {"electrons_per_atom": 1.5, "centre_eV": -8.23, "lower_mark_eV": -14.4, "upper_mark_eV": -2.3}, "Ge 4p": {"electrons_per_atom": 2.2, "centre_eV": null, "lower_mark_eV": null, "upper_mark_eV": -1.5}, "S 3p": {"electrons_per_atom": 4.4, "centre_eV": -3.6, "lower_mark_eV": -6.6, "upper_mark_eV": -1.5}}, "shares_within_0.3_eV_of_the_valence_band_top_percent": {"S 3p": 62, "Hf 5d": 14, "Ge 4p": 13, "Ge 4s": 8, "the rest": 3}, "shares_within_0.3_eV_of_the_conduction_band_bottom_percent": {"Hf 5d": 65, "S 3p": 19, "Ge 4p": 4, "Ge 4s": 1, "the rest": 11}, "shares_of_the_highest_filled_state_percent": {"S 3p": 63, "Hf 5d": 14, "Ge 4p": 12, "Ge 4s": 8, "the rest": 3}, "shares_of_the_lowest_empty_state_percent": {"Hf 5d": 61, "S 3p": 20, "Ge 4p": 5, "Ge 4s": 3, "the rest": 11}}, "structure": {"cell": {"a": 3.568, "b": 14.445, "c": 10.061}, "sites": [["Hf", "4a", 0, 0.1504, 0], ["Ge", "4a", 0, 0.2812, 0.2068], ["S", "4a", 0, 0.1166, 0.7383], ["S", "4a", 0, 0.2305, 0.4258], ["S", "4a", 0, 0.4076, 0.668], ["S", "4a", 0, 0.4793, 0.4879]], "relaxed_in": "r²SCAN+rVV10", "starting_structure": "a calculated one from the Open Quantum Materials Database"}, "ground_state": {"method": "r²SCAN+rVV10", "program": "our DFT code", "energy_above_hull_meV_per_atom": 84, "magnetic_order": "none"}, "notes_on_the_results": {"notes": ["Part of Hf 5d lies far down, among the s bands, which pull its lower mark down to −12.3 eV, and can pull its centre too, which comes out at −4.14 eV, so neither is given as a value.", "Part of Ge 4p lies far down, among the s bands, which pull its lower mark down to −13.6 eV, and can pull its centre too, which comes out at −5.19 eV, so neither is given as a value.", "The remaining notes are on the crystal's structure and ground state.", "At its size, the gap in r²SCAN+rVV10 is typically 20 to 40% too narrow, by our tests, and can be under half the real one."]}, "run_times": {"this_property": ["Our DFT code, r²SCAN+rVV10 single point with density of states (12 atoms, 147 k-points, 1,536-point k-mesh for the density of states): 76 s on 16 vCPUs (AMD EPYC)."]}}